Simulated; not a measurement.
{"molecule": "AlH(iPr)", "what": "The cross section and rate for the ionisation of hydrido(isopropyl)aluminium by electrons, with its polarisability, in the gas", "formula": "C3H8Al", "ligands": {"iPr": "isopropyl"}, "about": "Each species is calculated as one molecule in vacuum, in its lowest form found. Molecules are chosen to fill series, and some have never been made.", "series": ["The ions of MH(iPr), in the gas", "The ions of Al(iPr)X, in the gas", "The ions of AlHX, in the gas", "The ions of AlHₙ(iPr), in the gas", "The ions of AlH₂₋ₙ(iPr)ₙ, in the gas"], "method": {"structure": "The lowest form found of the neutral, a doublet, from starts that the learned potential OrbMol-v2 proposed. It was relaxed in ωB97X-D3(BJ), in PySCF.", "cross_section": "The binary-encounter-Bethe (BEB) model of Kim and Rudd (Phys. Rev. A 50, 3954), a formula with no fitted constant, on the binding and kinetic energies of Hartree–Fock orbitals from PySCF 2.15.1. Those are in def2-TZVP. The level with the largest share (97%) of the orbital that ωB97X-D3(BJ)'s ion lacks is moved to ωB97M-V's vertical ionisation energy, as is any that lies above that, and the others keep Hartree–Fock's energies, which are often too deep. The rates depend strongly on those levels, so they're rougher than the peak. It's the total over all the ions that a collision gives, but leaves out excitation followed by autoionisation. Orbitals of like energies are listed together. Atoms beyond Ne have that basis uncontracted, and SBKJC core potentials, after Huo and Kim (Chem. Phys. Lett. 319, 576). Ionisation from those cores is left out.", "on_G₀W₀'s_levels": "The same sum, on ωB97X-D3(BJ)'s orbitals in that basis, with their binding energies from PySCF's G₀W₀ (density-fitted, by analytic continuation), and with no level moved. Each estimates a band of the photoelectron spectrum, without spin–orbit coupling, though beyond about 20 eV a real band often breaks up into satellites. Levels that DFT puts deeper than 40 eV only keep DFT's energies, and are marked so. A level's make-up is Löwdin's, in the free atoms' orbitals. Each spin has levels of its own, which only roughly stand for the ion's multiplets.", "dipole_and_polarisability": "ωB97M-V without its VV10 term, in PySCF, with all electrons in x2c-TZVPPall and diffuse functions. The polarisability is the electronic part alone, from the dipole in small static fields."}, "checks_against_measurements": ["On 13 measured peak cross sections of main-group molecules (etchants, CO2 and halides of Si, Ga, Ge and Sn), BEB on Hartree–Fock's levels is off by a mean of 1.54 Å² (20.6%), and it misses the limits that were set beforehand (20% in values, 50% in their differences, and 85% of those with the right sign). Its mean signed error is -9.8%, and its largest is 3.71 Å². Its differences between related molecules are 38% off, and 10 of the 11 that are clearly not zero have the right sign. On those 13, BEB on G₀W₀'s levels is off by 22.7%, and misses the limits too. On 7 more (alcohols, oxides of nitrogen and C2H2), which are too few to judge, the two are off by 12.5% and 20.6%, or 16.1% and 19.5% with a rough value for SiMe4.", "The rates, and the cross sections away from the peak, aren't checked.", "On 240 measured photoelectron bands up to 20 eV, of 50 small closed-shell molecules with no metal (matched in order), G₀W₀ is off by a mean of 0.24 eV (1.6%) and at most 1.0 eV, which passes the limit of 3% that was set beforehand. On 58 measured first bands of closed shells, many with heavy atoms, G₀W₀ is off by a mean of 0.15 eV (1.3%) and at most 0.5 eV, which passes the limit of 3% that was set beforehand. Radicals' aren't checked.", "On 16 measured polarisabilities (of hydrides, halides, three metallocenes and OsO4), ωB97M-V is off by a mean of 0.31 Å³ (3.6%), which passes the limit of 6% that was set beforehand, as do its trends. It had no case like this one, so this counts as unchecked."], "vertical_ionisation_energy_eV": {"ωB97M-V": 7.01, "PBE0-D3(BJ)": 7.17, "r²SCAN-D4": 7.2, "B2GP-PLYP-D3(BJ)": 7.09, "CCSD(T)": 7.12}, "Hartree–Fock_orbitals_[binding_eV,kinetic_eV,electrons]": [[7.8, 13.9, 1, "moved to the ionisation energy"], [9.8, 24.3, 1], [10.6, 23.3, 1], [12.8, 17.6, 1], [12.9, 25.8, 1], [12.9, 29.6, 1], [12.9, 33.8, 2], [13.8, 13.9, 1], [14.5, 26.9, 2], [15.0, 27.5, 2], [16.3, 24.0, 2], [16.8, 22.0, 2], [21.2, 33.0, 2], [25.2, 34.7, 2], [28.4, 34.0, 2], [305.1, 435.9, 6]], "BEB_cross_section_Å²": {"8 eV": 0.248, "10 eV": 0.742, "12 eV": 1.39, "15 eV": 2.71, "20 eV": 5.55, "30 eV": 9.31, "50 eV": 12.0, "70 eV": 12.2, "100 eV": 11.6, "200 eV": 8.8, "500 eV": 5.0, "1000 eV": 2.99}, "its_peak": {"eV": 64, "Å²": 12.3}, "BEB_rate_coefficient_for_Maxwellian_electrons_m³_per_s": {"kT = 2 eV": {"value": 8.9e-16, "with_the_methods'_highest_and_lowest_ionisation_energies": [8e-16, 8.9e-16]}, "kT = 3 eV": {"value": 4.7e-15, "with_the_methods'_highest_and_lowest_ionisation_energies": [4.4e-15, 4.7e-15]}, "kT = 5 eV": {"value": 2.3e-14, "with_the_methods'_highest_and_lowest_ionisation_energies": [2.2e-14, 2.3e-14]}, "kT = 10 eV": {"value": 9.9e-14, "with_the_methods'_highest_and_lowest_ionisation_energies": [9.7e-14, 9.9e-14]}}, "on_G₀W₀'s_levels": {"G₀W₀_levels_[binding_eV,kinetic_eV,electrons,make-up]": [[7.5, 14.5, 1, "54% Al 3p, 21% Al 3s"], [9.5, 24.6, 1, "49% C 2p, 29% H 1s"], [10.0, 23.7, 1, "44% C 2p, 33% H 1s"], [12.2, 30.0, 2, "57% C 2p, 40% H 1s"], [12.2, 34.3, 2, "76% C 2p, 22% H 1s"], [12.4, 14.6, 1, "47% H 1s, 31% Al 3s"], [13.0, 14.5, 1, "44% H 1s, 34% Al 3s"], [13.8, 27.4, 2, "60% C 2p, 38% H 1s"], [14.2, 28.3, 2, "69% C 2p, 28% H 1s"], [15.3, 24.5, 2, "66% C 2p, 27% H 1s"], [15.7, 21.8, 2, "66% C 2p, 24% H 1s"], [19.1, 33.8, 2, "34% C 2s, 31% H 1s"], [22.4, 35.7, 2, "48% C 2s, 34% H 1s"], [24.7, 34.7, 2, "62% C 2s, 24% H 1s"], [279.2, 435.5, 6, "99% C 1s", "DFT's"]], "BEB_cross_section_Å²": {"8 eV": 0.106, "10 eV": 0.563, "12 eV": 1.25, "15 eV": 2.91, "20 eV": 6.1, "30 eV": 10.2, "50 eV": 13.0, "70 eV": 13.2, "100 eV": 12.4, "200 eV": 9.42, "500 eV": 5.33, "1000 eV": 3.18}, "its_peak": {"eV": 64, "Å²": 13.3}, "BEB_rate_coefficient_for_Maxwellian_electrons_m³_per_s": {"kT = 2 eV": 7.5e-16, "kT = 3 eV": 4.5e-15, "kT = 5 eV": 2.4e-14, "kT = 10 eV": 1.1e-13}, "agreement": "Its first level, at 7.49 eV, is 7% above ωB97M-V's vertical ionisation energy. Its peak is 8% above that on Hartree–Fock's levels, and its rate at kT = 3 eV is 4% below theirs."}, "in_ωB97M-V": {"dipole_moment_D": 0.86, "mean_polarisability_Å³": 12.1}, "atoms_in_ωB97X-D3(BJ)_Å": "Al 0.000 0.000 0.000; H -0.998 -0.011 -1.265; C 1.768 2.054 -0.949; C 0.933 1.727 0.297; C -0.122 2.815 0.546; H 2.241 3.039 -0.858; H 2.566 1.324 -1.118; H 1.145 2.079 -1.850; H 1.597 1.670 1.166; H 0.346 3.802 0.641; H -0.835 2.876 -0.284; H -0.694 2.637 1.462", "run_times": ["ωB97X-D3(BJ) relaxations of a neutral species, with its vibrations, and its single points in four functionals and with spin–orbit coupling, and its ions at that structure, its Hartree–Fock orbitals and its dipole in small fields, in PySCF (12 atoms): 707 s on 4 vCPUs (AMD EPYC).", "ωB97X-D3(BJ) single points of a neutral and its cation, with the neutral's Hartree–Fock orbitals and G0W0 levels, in PySCF (12 atoms): 68 s on 4 vCPUs (Intel Xeon)."]}